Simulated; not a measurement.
{"material": "amorphous Zn₀.₉Al₀.₁O₁.₀₅ on GaN", "family": "amorphous insulators on GaN and silicon carbide", "design": {"channel": "GaN", "host": "Zn", "guest": "Al", "share": 0.1, "nitrogen": 0}, "what": "one cell of amorphous Zn₀.₉Al₀.₁O₁.₀₅", "formula": "Al6Zn58O67", "method": "Quenched from the melt with the learned potential PET-MAD, which also gave the vibrations, and relaxed with its cell in r²SCAN (our DFT code). The gap with vibrations is from one snapshot, so its difference from the gap at rest is noisy. A gap is at Γ. It passes over one filled level for every 20 anions, and up to as many empty ones that are spread over fewer than ten atoms. The optical permittivity is from r²SCAN in VASP.", "check_against_measurements": {"summary": "Barriers for holes were compared with 18 photoemission values from three groups, mostly of simple oxides on GaN. A change of insulator within one group's values was 0.63 eV off, against 1.03 eV for predicting no change, but among the metal oxides alone it was hardly better than predicting no change. Barriers for electrons failed the same check (1.6 eV off, no better than no change), and oxynitrides, the interface's own dipole and the other properties are unchecked.", "properties": {"barrier for holes": {"bar": "missed, with an error in a change of 0.63 eV, where 0.5 was allowed and predicting no change gives 1.03", "least_change_taken_as_resolved": "0.65 eV"}}, "failed": {"barrier for electrons": "an error in a change of 1.63 eV, against a bar of 0.50 and 1.60 for predicting no change"}}, "known_limit": "Against 12 measured cases on GaN and SiC, ten of this method's conduction edges were within about 0.8 eV, as often high as low. MgO's was about 3 eV too low, and that of an oxide of Al and Ti 1.5 eV too high. So a change in the barrier for electrons between insulators was no better than predicting none.", "caveats": ["By our own rule, a cell is partly crystallised if its cations' strongest Bragg peak is over half a perfect crystal's. Glassy ones have 0.15 to 0.4 of it, and some lie between.", "The hybrid's gaps of these glasses can miss those of real films by about 2 eV either way. Silica's is 9.9 eV against a measured 8.9 (Afanas'ev and Stesmans, 2000), and MgO's barriers on GaN are 2.3 eV for holes and 0.1 for electrons, against a measured 1.2 and 2.8 (Supardan and colleagues, 2019)."], "quench_ps": 15.0, "partly_crystallised": false, "density_g_cm3": 5.209, "optical_permittivity_zz": 4.05, "gap_ev": {"r2scan": 1.413, "hse06": 2.607, "dielectric_dependent_pbe0": 3.302, "dielectric_dependent_pbe0_with_vibrations": 3.098}, "cations": {"Al": {"anions_around": 4.167, "median_bond_angstrom": 1.768}, "Zn": {"anions_around": 4.017, "median_bond_angstrom": 1.986}}, "largest_force_left_ev_angstrom": 0.04, "structure_from_learned_potential": {"lattice_angstrom": [[11.724, 0.0, 0.0], [0.0, 11.724, 0.0], [0.0, 0.0, 11.724]], "sites_fractional": [["Zn", 0.3147, 0.9561, 0.8516], ["Zn", 0.8776, 0.1346, 0.5352], ["Zn", 0.5675, 0.7246, 0.5779], ["Zn", 0.6857, 0.2006, 0.9942], ["O", 0.4782, 0.9985, 0.8732], ["O", 0.1863, 0.0342, 0.7681], ["O", 0.9253, 0.4672, 0.505], ["O", 0.1365, 0.2901, 0.6119], ["Zn", 0.3827, 0.0614, 0.5227], ["O", 0.9598, 0.3839, 0.9908], ["Zn", 0.8259, 0.6044, 0.5511], ["O", 0.4354, 0.9848, 0.2505], ["O", 0.8704, 0.8932, 0.2783], ["Zn", 0.083, 0.966, 0.4026], ["O", 0.7997, 0.6544, 0.3923], ["O", 0.9233, 0.1546, 0.1974], ["Zn", 0.1809, 0.3943, 0.2041], ["Zn", 0.9082, 0.3131, 0.1484], ["Zn", 0.4117, 0.1075, 0.0028], ["O", 0.3665, 0.3834, 0.4908], ["O", 0.7314, 0.5345, 0.016], ["O", 0.8964, 0.4651, 0.2055], ["Zn", 0.6404, 0.673, 0.3427], ["O", 0.5416, 0.5476, 0.8329], ["Zn", 0.4538, 0.5301, 0.2413], ["Zn", 0.7088, 0.266, 0.2897], ["O", 0.5562, 0.0338, 0.5171], ["O", 0.0103, 0.8469, 0.4855], ["Zn", 0.2096, 0.1709, 0.6927], ["Zn", 0.893, 0.8626, 0.6137], ["Al", 0.0759, 0.2839, 0.9807], ["Zn", 0.1084, 0.7042, 0.5216], ["O", 0.9818, 0.9501, 0.0229], ["Zn", 0.5821, 0.4595, 0.962], ["Zn", 0.1225, 0.4983, 0.8675], ["O", 0.9933, 0.1024, 0.422], ["Zn", 0.6744, 0.9446, 0.4184], ["Zn", 0.8513, 0.0624, 0.3157], ["O", 0.1574, 0.0274, 0.2662], ["Zn", 0.7118, 0.4541, 0.163], ["O", 0.3428, 0.4122, 0.7355], ["O", 0.268, 0.0141, 0.0081], ["Zn", 0.7545, 0.6943, 0.0455], ["Zn", 0.114, 0.0175, 0.9328], ["Zn", 0.325, 0.8042, 0.6102], ["O", 0.3278, 0.9091, 0.4875], ["O", 0.4043, 0.1924, 0.1496], ["Zn", 0.0695, 0.1829, 0.2784], ["O", 0.7777, 0.9696, 0.5545], ["Zn", 0.6685, 0.5398, 0.7414], ["O", 0.2672, 0.5894, 0.8723], ["O", 0.3584, 0.4133, 0.0036], ["O", 0.7975, 0.0938, 0.9264], ["Zn", 0.5003, 0.7262, 0.1006], ["O", 0.6095, 0.8506, 0.6833], ["Zn", 0.817, 0.4235, 0.9156], ["Zn", 0.9037, 0.1283, 0.7991], ["Zn", 0.8538, 0.9275, 0.9068], ["Zn", 0.4191, 0.2949, 0.3601], ["Zn", 0.6164, 0.1871, 0.4862], ["O", 0.4149, 0.6563, 0.6115], ["Zn", 0.309, 0.0959, 0.2603], ["O", 0.0582, 0.6503, 0.3623], ["O", 0.1188, 0.2649, 0.1226], ["O", 0.508, 0.5679, 0.3894], ["Zn", 0.4887, 0.1306, 0.7741], ["O", 0.3469, 0.3962, 0.2429], ["O", 0.6813, 0.326, 0.8793], ["O", 0.9203, 0.7022, 0.0898], ["Zn", 0.9227, 0.7587, 0.3675], ["Zn", 0.086, 0.9034, 0.7295], ["O", 0.601, 0.3235, 0.5855], ["O", 0.5416, 0.7908, 0.9666], ["Zn", 0.6128, 0.4597, 0.4775], ["O", 0.646, 0.7262, 0.1852], ["Al", 0.6465, 0.9877, 0.6351], ["O", 0.663, 0.5838, 0.5841], ["Zn", 0.4003, 0.5762, 0.7601], ["O", 0.1304, 0.8452, 0.8853], ["O", 0.1999, 0.5544, 0.5169], ["O", 0.1749, 0.3405, 0.8838], ["O", 0.1299, 0.7979, 0.1423], ["O", 0.5802, 0.8054, 0.4279], ["O", 0.8231, 0.5022, 0.7675], ["O", 0.1128, 0.3433, 0.3496], ["Zn", 0.141, 0.661, 0.2239], ["O", 0.1463, 0.5348, 0.1189], ["Zn", 0.7257, 0.8756, 0.1847], ["O", 0.8701, 0.231, 0.6722], ["Zn", 0.9713, 0.3598, 0.6289], ["Zn", 0.6032, 0.9441, 0.9864], ["Zn", 0.2945, 0.5677, 0.0359], ["O", 0.0501, 0.4879, 0.711], ["O", 0.697, 0.4273, 0.3371], ["Al", 0.945, 0.5903, 0.7555], ["O", 0.5816, 0.0868, 0.0682], ["O", 0.3754, 0.1645, 0.6518], ["O", 0.4101, 0.2267, 0.8843], ["O", 0.5428, 0.427, 0.1246], ["O", 0.5521, 0.2046, 0.3217], ["Zn", 0.4363, 0.3202, 0.627], ["Zn", 0.3677, 0.5521, 0.4879], ["Al", 0.5443, 0.0877, 0.2177], ["O", 0.9265, 0.956, 0.7572], ["Zn", 0.516, 0.8278, 0.8137], ["O", 0.162, 0.7738, 0.6575], ["Al", 0.3254, 0.347, 0.8739], ["Zn", 0.073, 0.4892, 0.4211], ["Zn", 0.221, 0.7309, 0.812], ["O", 0.0065, 0.6152, 0.891], ["O", 0.3155, 0.1664, 0.409], ["O", 0.7681, 0.1767, 0.417], ["Zn", 0.974, 0.5428, 0.0799], ["Zn", 0.446, 0.8864, 0.3785], ["Zn", 0.2149, 0.2845, 0.4654], ["O", 0.9094, 0.6994, 0.6578], ["Zn", 0.2076, 0.9356, 0.1338], ["O", 0.3752, 0.6462, 0.1551], ["Zn", 0.2016, 0.4472, 0.6445], ["Zn", 0.0363, 0.7563, 0.9794], ["Zn", 0.8501, 0.4916, 0.3573], ["O", 0.6718, 0.0088, 0.2667], ["Al", 0.4174, 0.3401, 0.1207], ["Zn", 0.9701, 0.8535, 0.157], ["O", 0.7518, 0.8634, 0.0157], ["O", 0.0222, 0.1588, 0.9197], ["Zn", 0.7027, 0.2673, 0.7219], ["Zn", 0.9111, 0.0992, 0.0477], ["O", 0.7404, 0.2863, 0.1287], ["O", 0.6439, 0.1108, 0.719], ["O", 0.3584, 0.8187, 0.7725]]}, "structure_after_r2scan": {"lattice_angstrom": [[11.672, 0.128, 0.176], [0.128, 11.618, 0.067], [0.176, 0.067, 11.82]], "sites_fractional": [["Zn", 0.3077, 0.9327, 0.8668], ["Zn", 0.872, 0.131, 0.5373], ["Zn", 0.5647, 0.7261, 0.5755], ["Zn", 0.6832, 0.2046, 0.9887], ["O", 0.4659, 0.9946, 0.8718], ["O", 0.1877, 0.0374, 0.7784], ["O", 0.9242, 0.456, 0.5008], ["O", 0.1392, 0.2921, 0.6142], ["Zn", 0.3787, 0.0641, 0.5372], ["O", 0.9865, 0.4158, 0.9599], ["Zn", 0.8211, 0.5962, 0.541], ["O", 0.4359, 0.9823, 0.2491], ["O", 0.865, 0.8817, 0.276], ["Zn", 0.0991, 0.9588, 0.3977], ["O", 0.8021, 0.6451, 0.3824], ["O", 0.9301, 0.1404, 0.2038], ["Zn", 0.1797, 0.3918, 0.2032], ["Zn", 0.925, 0.3026, 0.1545], ["Zn", 0.4087, 0.111, 0.9987], ["O", 0.3715, 0.3854, 0.4894], ["O", 0.7349, 0.5325, 0.0157], ["O", 0.8948, 0.4556, 0.2011], ["Zn", 0.6422, 0.6718, 0.3417], ["O", 0.5364, 0.5594, 0.8358], ["Zn", 0.4488, 0.5285, 0.2401], ["Zn", 0.7168, 0.2526, 0.2812], ["O", 0.5546, 0.0326, 0.5224], ["O", 0.0151, 0.8441, 0.4739], ["Zn", 0.2086, 0.1886, 0.7244], ["Zn", 0.902, 0.8657, 0.6041], ["Al", 0.0797, 0.2885, 0.9675], ["Zn", 0.0991, 0.7011, 0.5263], ["O", 0.9749, 0.9447, 0.0209], ["Zn", 0.5886, 0.4648, 0.9568], ["Zn", 0.1004, 0.5058, 0.8722], ["O", 0.9927, 0.0906, 0.4307], ["Zn", 0.6744, 0.9455, 0.4156], ["Zn", 0.8601, 0.0461, 0.323], ["O", 0.1652, 0.0457, 0.2733], ["Zn", 0.7127, 0.4456, 0.1588], ["O", 0.3488, 0.42, 0.7362], ["O", 0.2639, 0.0242, 0.0135], ["Zn", 0.7573, 0.6903, 0.0467], ["Zn", 0.1121, 0.0246, 0.9384], ["Zn", 0.322, 0.8054, 0.6165], ["O", 0.3251, 0.9138, 0.495], ["O", 0.4053, 0.1918, 0.1478], ["Zn", 0.0629, 0.1829, 0.3004], ["O", 0.7755, 0.9643, 0.5524], ["Zn", 0.662, 0.547, 0.7373], ["O", 0.2494, 0.5792, 0.8757], ["O", 0.3422, 0.4096, 0.0075], ["O", 0.7962, 0.0922, 0.9271], ["Zn", 0.4933, 0.7286, 0.1168], ["O", 0.6056, 0.845, 0.687], ["Zn", 0.8273, 0.4339, 0.9072], ["Zn", 0.9023, 0.129, 0.8], ["Zn", 0.8438, 0.9288, 0.9037], ["Zn", 0.4248, 0.2979, 0.3594], ["Zn", 0.6137, 0.1844, 0.4802], ["O", 0.4137, 0.6562, 0.6061], ["Zn", 0.3156, 0.1049, 0.2674], ["O", 0.0652, 0.6409, 0.3571], ["O", 0.0978, 0.2823, 0.1139], ["O", 0.5068, 0.5676, 0.382], ["Zn", 0.4878, 0.1279, 0.7751], ["O", 0.3459, 0.3942, 0.2421], ["O", 0.6938, 0.333, 0.8736], ["O", 0.9263, 0.7038, 0.0848], ["Zn", 0.9298, 0.7485, 0.3633], ["Zn", 0.0907, 0.9138, 0.736], ["O", 0.6024, 0.3194, 0.5817], ["O", 0.5123, 0.7962, 0.978], ["Zn", 0.6097, 0.4557, 0.4712], ["O", 0.643, 0.7238, 0.1841], ["Al", 0.645, 0.9829, 0.6367], ["O", 0.6589, 0.5785, 0.5777], ["Zn", 0.394, 0.5899, 0.7623], ["O", 0.1474, 0.8498, 0.899], ["O", 0.1972, 0.5545, 0.5223], ["O", 0.1915, 0.3037, 0.8657], ["O", 0.1368, 0.8228, 0.2012], ["O", 0.5809, 0.8063, 0.4273], ["O", 0.8188, 0.5269, 0.7673], ["O", 0.1163, 0.3371, 0.3515], ["Zn", 0.1758, 0.6681, 0.2319], ["O", 0.1483, 0.5416, 0.1292], ["Zn", 0.7259, 0.8739, 0.1791], ["O", 0.8699, 0.2286, 0.6712], ["Zn", 0.9757, 0.3544, 0.6265], ["Zn", 0.5888, 0.9406, 0.9868], ["Zn", 0.2891, 0.5702, 0.0337], ["O", 0.045, 0.4836, 0.7137], ["O", 0.6969, 0.4164, 0.3311], ["Al", 0.9451, 0.6006, 0.7364], ["O", 0.5824, 0.0868, 0.063], ["O", 0.3725, 0.1702, 0.6625], ["O", 0.4387, 0.2405, 0.89], ["O", 0.5407, 0.4264, 0.1154], ["O", 0.5554, 0.2027, 0.3144], ["Zn", 0.4373, 0.3223, 0.6268], ["Zn", 0.3666, 0.5541, 0.4883], ["Al", 0.5441, 0.0858, 0.2122], ["O", 0.9258, 0.9521, 0.7547], ["Zn", 0.5124, 0.8163, 0.8196], ["O", 0.1564, 0.7813, 0.6571], ["Al", 0.3345, 0.349, 0.8724], ["Zn", 0.0763, 0.4871, 0.4234], ["Zn", 0.1959, 0.7191, 0.8063], ["O", 0.012, 0.6582, 0.851], ["O", 0.3259, 0.1686, 0.4159], ["O", 0.7684, 0.1668, 0.4137], ["Zn", 0.9847, 0.5485, 0.1014], ["Zn", 0.4453, 0.8927, 0.3838], ["Zn", 0.22, 0.2845, 0.4711], ["O", 0.9208, 0.6951, 0.6227], ["Zn", 0.2131, 0.9471, 0.142], ["O", 0.3583, 0.6481, 0.1615], ["Zn", 0.2026, 0.4483, 0.6524], ["Zn", 0.0161, 0.7749, 0.9625], ["Zn", 0.8499, 0.4775, 0.3551], ["O", 0.6701, 0.0057, 0.2623], ["Al", 0.4161, 0.3401, 0.1168], ["Zn", 0.9806, 0.8506, 0.1607], ["O", 0.7407, 0.8557, 0.0082], ["O", 0.0109, 0.165, 0.9246], ["Zn", 0.6991, 0.2646, 0.7193], ["Zn", 0.9025, 0.099, 0.0522], ["O", 0.756, 0.2792, 0.1204], ["O", 0.6462, 0.1048, 0.7218], ["O", 0.3553, 0.7927, 0.7787]]}, "run_times": ["r²SCAN and HSE06 on the channel's crystal in our DFT code (4 atoms): 11 s on 16 vCPUs (Intel Xeon).", "melt, quench and vibrations of the glass with PET-MAD, 6 runs (131 atoms): 2,830 to 7,394 s each on 4 vCPUs (AMD EPYC).", "r²SCAN relaxation of the glass in our DFT code, 6 runs (131 atoms): 247 to 919 s each on 16 vCPUs (AMD EPYC).", "levels of the glass in our DFT code, once with HSE06 and twice with dielectric-dependent PBE0, 6 runs (131 atoms): 426 to 666 s each on 16 vCPUs (AMD EPYC).", "melt and quench of the insulator on the channel with PET-MAD, 10 runs (331 atoms): 1,377 to 3,104 s each on 16 vCPUs (AMD EPYC).", "r²SCAN relaxation of the stack in our DFT code, 10 runs (421 atoms): 459 to 1,028 s each on 16 vCPUs (AMD EPYC, Intel Xeon)."]}